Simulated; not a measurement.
{"formula": "Cu3SbS4", "space_group": "Pmn2_1", "property": "point defect", "of": {"defect": "interstitial Sb"}, "method": {"name": "r²SCAN supercell at one k-point, searched from several starting structures in PBEsol, corrected for its size, and set against HSE06's band edges", "program": "VASP 6.6.1, with our DFT code for the band edges and the permittivity, and pydefect 0.10.1 for the correction", "known_error": "This sort of defect wasn't checked systematically, but donors' levels deeper than 0.1 eV were 0.4 eV from measured ones on average, and anion vacancies' 0.6 eV; formation energies were 0.5 eV off for Schottky and Frenkel pairs, nearly all in halides, and a like calculation of neutral oxygen vacancies was 0.8 eV off; those tests had no host whose gap r²SCAN closes."}, "notes": ["Charges from +3 to +1 were calculated, in a supercell of 64 atoms whose images lie 11.8 Å apart. There, at one mean-value k-point, away from Γ, VASP relaxed twelve defect structures with PBEsol, and then, with r²SCAN, the best at each charge that the defect held. A relaxation stops, often at its first step in the second functional, once it is predicted to gain under 4 meV more in the first or 8 meV in the second, and that gain is counted. One that runs out of steps may have up to 50 meV left. The size correction (after Kumagai and Oba) uses a static permittivity of 19 to 26 by axis, from our DFT code's perturbation theory with r²SCAN. That functional gives this crystal next to no gap, so the permittivity is a rough one, from a coarse k-mesh that avoids the points of high symmetry.", "The values leave out spin–orbit coupling.", "The remaining notes are on the crystal's structure and ground state.", "A real form can lie above another if it is made at high pressure or temperature. DFT can also misrank two forms, as r²SCAN puts rutile above anatase, and hcp Co above bcc.", "r²SCAN puts Cu's and Ag's filled d levels too high, so such a compound's gap is typically 0.6 to 1.1 eV too narrow, and can close."], "caution": "Some of these results are doubtful; see the notes after them.", "structure": {"cell": {"a": 7.551, "b": 6.544, "c": 6.266}, "sites": [["Cu", "2a", 0, 0.1664, 0], ["Cu", "4b", 0.2514, 0.3316, 0.499], ["Sb", "2a", 0, 0.8333, 0.5026], ["S", "2a", 0, 0.1802, 0.6356], ["S", "2a", 0, 0.8324, 0.1145], ["S", "4b", 0.2388, 0.3428, 0.1352]], "relaxed_in": "r²SCAN", "starting_structure": "a calculated one from the Materials Project"}, "values": {"host_band_gap_eV": 0.47, "stable_charges": [2, 1, 0], "further_charges_may_be_stable": true, "transition_levels": [{"charges": "+2/+1", "above_valence_band_eV": 0.4, "below_conduction_band_eV": 0.07}, {"charges": "+1/0", "above_valence_band_eV": null, "below_conduction_band_eV": null}], "formation_energy_with_fermi_level_at_valence_band_top_eV": {"+2": 1.94, "+1": 2.34, "0": null}, "formation_energy_with_fermi_level_in_mid_gap_eV": 2.41, "growth_for_these_energies": {"favours_the_defect": "most", "chemical_potentials_from_elements_at_0_K_eV": {"Sb": -0.85}, "in_equilibrium_with": ["the phases into which the crystal would decompose, in its place", "elemental S", "solid Cu₉Sb₄S₁₂ (structure by analogy)", "solid CuS from our own calculations"]}, "unpaired_electrons": {"+2": 1, "+1": 0}}, "ground_state": {"method": "r²SCAN", "program": "our DFT code", "energy_above_hull_meV_per_atom": 21, "magnetic_order": "none"}, "notes_on_the_results": {"notes": ["Aligned by the mean electrostatic potential, HSE06's valence-band top lies 0.61 eV below r²SCAN's, and its conduction-band bottom 0.13 eV below r²SCAN's, whose gap is 0.00 eV with the supercell's settings. Since its bands meet or nearly do, r²SCAN's edges needn't be the same states as HSE06's, so whatever rests on them is rough. Unless it is said below, a deep level stays put while those edges move, so its depth changes by that edge's shift.", "The level (+1/0) isn't settled: at a charge of 0, not every starting structure settled in the search for a distortion that traps its electron. It isn't known whether the defect can turn negative.", "At a charge of +2, with one unpaired electron, it has 4 S at 2.49 to 2.97 Å and 3 Cu at 2.65 to 2.89 Å, and one Cu atom has moved 1.2 Å away from it. At a charge of +1, it has 3 S at 2.49 to 2.91 Å and 3 Cu at 2.67 to 2.98 Å, and one Cu atom has moved 1.3 Å off its site.", "These energies put the crystal 21 meV per atom above its competing phases of other formulas, which is within the functional's error, so it is taken as level with them, which narrows the chemical potentials' range or fixes them. From its element at 0 K, whatever else that would form, it costs 0.85 eV less.", "These further numbers aren't settled. With a calculated band mass of 0.19 free-electron masses, a hydrogen-like model would bind the electron at a charge of 0 by under 0.01 eV.", "These numbers aren't settled, and are only for information. With the Fermi level at the valence-band top, the formation energy came out at 2.81 eV or less at a charge of 0. A bound isn't a run's energy, but that of the next charge with a weakly bound carrier added.", "The level (+2/+1) lies inside r²SCAN's own valence band, and would leave the gap if it moved with that edge to HSE06's. Each charge's spin was chosen at a k-point that splits degenerate levels, and in PBEsol unless another came close there, so a higher one may be the true one. Only its likeliest places were calculated, so a lower one may have been missed. With so narrow a gap in r²SCAN the bands are far from parabolic, so the band mass is rough, and so is a shallow level's depth. Only the nearest neighbours are listed, so longer bonds may be left out.", "The remaining notes are on the crystal's structure and ground state.", "Another structure of this formula, a measured one (COD 9011133) in space group I-42m, lies 7 meV per atom below the crystal."]}, "run_times": {"this_property": ["Our DFT code, r²SCAN single point (16 atoms, 36 k-points): 13 s on 4 vCPUs (AMD EPYC).", "Our DFT code, HSE06 single point with band energies, 2 runs (16 atoms, 54 k-points, bands at 4 k-points): 3.1 to 3.6 min each on 16 vCPUs (AMD EPYC).", "Our DFT code, HSE06 single point (16 atoms, 54 k-points): 1.7 min on 16 vCPUs (AMD EPYC).", "Our DFT code, r²SCAN single point with band energies (16 atoms, 64 k-points, bands at 4 k-points): 17 s on 4 vCPUs (AMD EPYC).", "Our DFT code, r²SCAN DFPT permittivity and Born charges with their ground state (16 atoms, 36 k-points): 4.6 min on 16 vCPUs (AMD EPYC).", "Our DFT code, r²SCAN DFPT Γ-point phonons with their ground state (16 atoms, 36 k-points): 47 min on 16 vCPUs (AMD EPYC).", "pydefect, finite-size charge corrections, 15 runs: 2 to 3 s each on 4 vCPUs, summing to 36 s.", "Its runs, timed or not, include those on the perfect crystal, and any on an element, but not those behind its hull of competing phases."]}}